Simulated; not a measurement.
{"formula": "SrMgPd", "space_group": "P-62m", "property": "Bader charges", "method": {"name": "r²SCAN, with Bader's analysis of the density", "program": "our DFT code", "known_error": "In our tests on over 100 crystals, our DFT code's and VASP's mean charges of an element differed by 0.01 e in the median, and by about 0.3 e at most, in perchlorates, where our DFT code's match a calculation with all the electrons."}, "notes": ["Sites are numbered by element in the order of the structure's list, and are given only where an element's atoms differ by 0.05 e or more.", "A Bader charge is not an oxidation state: in a salt it's usually smaller, and in an alloy it also counts how the atoms share the space.", "Our own script averages the atoms' charges, and gives any maximum of the density on a bond between two like atoms of a non-metal or metalloid to those atoms.", "Electrons between the atoms, as in an electride, count as an atom's unless the density has a maximum there."], "caution": "The crystal's structure or ground state is in some doubt; see the notes after the results.", "structure": {"cell": {"a": 7.702, "c": 4.369}, "sites": [["Sr", "3f", 0.4166, 0, 0], ["Mg", "3g", 0.7644, 0, 0.5], ["Pd", "1a", 0, 0, 0], ["Pd", "2d", "1/3", "2/3", 0.5]], "relaxed_in": "r²SCAN", "starting_structure": "a calculated one from the Open Quantum Materials Database"}, "values": {"mean_charges_e": {"Sr": 1.27, "Mg": 1.16, "Pd": -2.43}, "charges_of_unlike_sites_e": {"Pd1": -3.05, "Pd2": -2.12}, "mean_basin_volumes_Å3": {"Sr": 20.2, "Mg": 11.5, "Pd": 43.1}}, "ground_state": {"method": "r²SCAN", "program": "our DFT code", "energy_above_hull_meV_per_atom": 19, "magnetic_order": "none"}, "notes_on_the_results": {"notes": ["The remaining notes are on the crystal's structure and ground state.", "The crystal lies 19 meV per atom above another structure of this formula, one built by analogy with a form of SrMgPt, in space group Pnma."]}, "run_times": {"this_property": ["Our DFT code, r²SCAN single point with Bader charges (9 atoms, 539 k-points): 42 s on 4 vCPUs (Intel Xeon)."]}}